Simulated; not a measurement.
{"formula": "Zn3Mn6O16", "space_group": "P2_1", "property": "refractive index and optical absorption", "method": {"name": "r²SCAN+U by independent particles, moved to HSE06's gap, without excitons, local fields, phonons or spin–orbit coupling", "program": "dft", "known_error": "We have no test on magnets, and in our tests on 54 other crystals with direct gaps over 1.2 eV, it missed the refractive index measured below the gap by 3% on average."}, "notes": ["HSE06 can hold up moments and open a false gap in a compound that is really a metal, as many with one d electron or a mixed valence are.", "The onsets share the error of HSE06's gap. In our tests on 44 magnetic insulators of 3d metals, HSE06 missed the measured gap, mostly an edge of absorption, by 0.7 eV on average, and was usually too wide.", "Coordinates of k are in the reciprocal axes of the conventional cell.", "The remaining notes are on the crystal's structure and ground state.", "In our tests on oxides, the gap in r²SCAN with a U missed measured ones by 0.5 eV on average, and was about as often too wide as too narrow.", "r²SCAN+U can choose the wrong magnetic order, or give one to a crystal that really has none."], "caution": "Some of these results are doubtful; see the notes after them.", "values": {"refractive_index_at_long_wavelengths": 2.78, "electronic_permittivity": 7.72, "refractive_index_at_589_nm": 1.4, "refractive_index_at_589_nm_by_polarisation": {"nearly perpendicular to the ab plane": 1.29, "along b": 1.32, "at 4° from a": 1.75}, "birefringence_at_long_wavelengths": 0.194, "birefringence_at_589_nm": 0.455, "abbe_number": null, "onset_of_direct_absorption_at_1_per_μm_eV": 1.49, "onset_above_band_gap_eV": 0.03, "onset_of_direct_absorption_at_10_per_μm_eV": 1.54, "direct_absorption_at_589_nm_per_μm": 30, "efficiency_of_an_ideal_solar_cell_0.5_μm_thick_by_direct_absorption_percent": 31.4}, "structure": {"cell": {"a": 8.176, "b": 8.146, "c": 8.16, "beta": 90.76}, "sites": [["Zn", "2a", 0.0069, 0, 0.2455], ["Zn", "2a", 0.2498, 0.2399, 0.0062], ["Zn", "2a", 0.2616, 0.7517, 0.507], ["Mn", "2a", 0.1238, 0.3701, 0.3759], ["Mn", "2a", 0.1293, 0.6179, 0.1272], ["Mn", "2a", 0.1256, 0.1209, 0.6289], ["Mn", "2a", 0.3734, 0.6189, 0.8802], ["Mn", "2a", 0.3759, 0.8651, 0.1239], ["Mn", "2a", 0.372, 0.3639, 0.6185], ["O", "2a", 0.0979, 0.1322, 0.8576], ["O", "2a", 0.1092, 0.8958, 0.6163], ["O", "2a", 0.1152, 0.6085, 0.3654], ["O", "2a", 0.1151, 0.1454, 0.3962], ["O", "2a", 0.1314, 0.3592, 0.6145], ["O", "2a", 0.1342, 0.3862, 0.1517], ["O", "2a", 0.1438, 0.6056, 0.9022], ["O", "2a", 0.153, 0.851, 0.1389], ["O", "2a", 0.3451, 0.1473, 0.6463], ["O", "2a", 0.3515, 0.3819, 0.4072], ["O", "2a", 0.3613, 0.6309, 0.1139], ["O", "2a", 0.3579, 0.5959, 0.6549], ["O", "2a", 0.3866, 0.38, 0.8663], ["O", "2a", 0.3889, 0.8393, 0.8988], ["O", "2a", 0.3959, 0.0923, 0.1159], ["O", "2a", 0.4052, 0.8579, 0.3575]], "relaxed_in": "r²SCAN+U (U = 1.7 eV on Mn)", "starting_structure": "a calculated one from the Materials Project"}, "ground_state": {"method": "r²SCAN+U", "program": "dft", "energy_above_hull_meV_per_atom": 104, "magnetic_order": "ferromagnetic"}, "notes_on_the_results": {"notes": ["Every transition is moved up by 1.26 eV, which makes the least direct gap 1.48 eV, as in HSE06. That is also its band gap, to within 0.02 eV.", "The transition across r²SCAN+U's least direct gap, at a point near k = (0.33, 0, 0.45), is forbidden or nearly so: its Kane energy 2|p|²/m is under 0.01 eV. No transition at that point up to 3.0 eV higher has a mean Kane energy of 1 eV. But absorption is strong just above that gap, so the transition across the least direct gap doesn't describe the edge.", "The polarisations' onsets lie close together: their spread, from where one reaches 1 per μm to where all do, is 0.05 eV.", "Up to 8 eV, the mean ε₂, smoothed by 0.1 eV, has peaks of 11 at 1.8 eV and 9.3 at 5.3 eV.", "Light of 589 nm lies above the direct gap, so the index there is the real part of a complex one, which we haven't tested and which can change fast with the wavelength. The mean index doesn't rise from 656 nm to 486, where it is 2.86 and 1.94, so it has no Abbe number.", "Sunlight (AM1.5G) offers 30.4 mA/cm² above the band gap of 1.46 eV, of which a film 500 nm thick on a mirror, with no reflection at its front, absorbs 29.3. With only the radiative loss of a perfect absorber with that gap, a film's efficiency would be 31.4%. That is as uncertain as the absorption near the edge.", "The shift exceeds the gap that it corrects, so the strength of the absorption near the edge is uncertain. Where that absorption is strong, the index is uncertain too, even at long wavelengths. In a magnet one shift for all transitions is crude, and those within an ion's own shell, which colour many such crystals, are missing."]}, "run_times": {"this_property": ["HSE06 single point with band energies (50 atoms, 16 k-points, bands at 9 k-points, spin-polarised): 4.6 min on 32 vCPUs (Intel Xeon).", "r²SCAN+U single point with independent-particle optics (50 atoms, 90 k-points, 425 bands, k·p interpolation between the k-points, spin-polarised): 9.7 min on 16 vCPUs (Intel Xeon).", "r²SCAN+U single point with independent-particle optics (50 atoms, 90 k-points, 1 k-point for the optics, 116 empty bands, spin-polarised): 10 min on 16 vCPUs (Intel Xeon).", "Together these used 7.8 vCPU-hours."]}}